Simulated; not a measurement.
{"formula": "Na2BeSiO4", "space_group": "P2_1/c", "property": "point defect", "of": {"defect": "P on Si's site"}, "method": {"name": "r²SCAN supercell at one k-point, searched from several starting structures in PBEsol, corrected for its size, and set against HSE06's band edges", "program": "VASP 6.6.1, with our DFT code for the band edges and the permittivity, and pydefect 0.10.1 for the correction"}, "notes": ["Charges from +1 to −1 were calculated, in a supercell of 128 atoms whose images lie 12.1 Å apart. There, at one mean-value k-point, away from Γ, VASP relaxed eleven defect structures with PBEsol, and then, with r²SCAN, the best at each charge that the defect held. A relaxation stops, often at its first step in the second functional, once it is predicted to gain under 4 meV more in the first or 8 meV in the second, and that gain is counted. One that runs out of steps may have up to 50 meV left. The size correction (after Kumagai and Oba) uses a static permittivity of 4.8 to 7.7 by axis.", "The remaining notes are on the crystal's structure and ground state.", "The gap in r²SCAN is typically 20 to 30% too narrow, by our tests."], "caution": "Some of these results are doubtful; see the notes after them.", "structure": {"cell": {"a": 7.023, "b": 4.938, "c": 9.896, "beta": 90.03}, "sites": [["Na", "4e", 0.0015, 0.2097, 0.1102], ["Na", "4e", 0.2642, 0.6837, 0.1397], ["Be", "4e", 0.499, 0.6582, 0.412], ["Si", "4e", 0.278, 0.156, 0.3419], ["O", "4e", 0.0605, 0.2354, 0.3756], ["O", "4e", 0.3143, 0.6635, 0.8787], ["O", "4e", 0.3174, 0.207, 0.1807], ["O", "4e", 0.4385, 0.168, 0.9254]], "relaxed_in": "r²SCAN", "starting_structure": "a calculated one from the Materials Project"}, "values": {"host_band_gap_eV": 6.53, "stable_charges": [1, 0], "further_charges_may_be_stable": true, "transition_levels": [{"charges": "+1/0", "above_valence_band_eV": null, "below_conduction_band_eV": null}], "formation_energy_with_fermi_level_at_valence_band_top_eV": {"+1": -3.38, "0": null, "-1": 8.58}, "formation_energy_with_fermi_level_in_mid_gap_eV": -0.12, "growth_for_these_energies": {"favours_the_defect": "most", "chemical_potentials_from_elements_at_0_K_eV": {"P": -0.11, "Si": -1.61}, "in_equilibrium_with": ["solid BeO from the Materials Project", "solid Na₃P₇ (structure by analogy)", "solid Na₃PO₄ from the Materials Project", "solid Na₂BeSi₂O₆ from the Materials Project"]}, "unpaired_electrons": {"+1": 0, "0": 1}}, "ground_state": {"method": "r²SCAN", "program": "our DFT code", "energy_above_hull_meV_per_atom": 0, "magnetic_order": "none"}, "notes_on_the_results": {"notes": ["Aligned by the mean electrostatic potential, HSE06's valence-band top lies 0.83 eV below r²SCAN's, and its conduction-band bottom 0.20 eV above r²SCAN's, whose gap is 5.49 eV with the supercell's settings. Unless it is said below, a deep level stays put while those edges move, so its depth changes by that edge's shift.", "It isn't known whether the defect can turn negative.", "At a charge of +1, it has 4 O at 1.52 to 1.55 Å, where Si had 4 O at 1.61 to 1.65 Å. At a charge of 0 the defect has the localised electron. 30% of its orbital is on one P, with 52% in all on two O nearby. The P's 4 bonds to O, of 1.52 to 1.55 Å, lengthen by between 0.06 and 0.19 Å. The P moves 0.25 Å relative to those neighbours.", "At a charge of −1 it or the atoms near it can rearrange, but the best such structure that was found misses being stable by 0.15 eV where it comes nearest: it has 3 O at 1.62 to 1.69 Å, where Si had 4 O at 1.61 to 1.65 Å (of which 1 O is now 2.16 Å away), and lies 0.4 Å off the site, and one O atom has moved 0.8 Å off its site.", "The following capture's numbers are only for information, and aren't settled, since the energy of one of its two charges isn't. At a charge of 0 the defect can capture a hole from the valence-band top, which frees 5.29 eV. The atoms then move, by 3.5 amu^½ Å in mass-weighted distance, and give 3.35 eV to phonons, so the emission peaks at 1.94 eV. Of that relaxation, 0.44 eV is the correction for the cell's size, mostly for the ions' polarisation beyond it. The motion and its forces are only those within the cell. By the forces that set off that motion, the phonons' mean energy is 67 meV, and so the Huang–Rhys factor is 50. That makes the band 1.12 eV wide at half its height in the cold, and 1.20 eV at 300 K. The two states' parabolas cross 0.28 eV up, which is the classical barrier to capture without light. Any error in HSE06's gap passes into these energies.", "At a charge of 0 the electron is loosely trapped. In our tests such ones came out up to 1.1 eV deeper than in HSE06, so that charge's energy and levels aren't settled.", "These numbers aren't settled, and are only for information. With the Fermi level at the valence-band top, the formation energy came out at 1.90 eV at a charge of 0. A localised carrier's energy is from an orbital of the distorted cell without it, and moves with its band edge from r²SCAN to HSE06. Counted from the valence-band top, the runs put the level (+1/0) at 5.29 eV.", "O₂ is taken as no richer than at 1000 K and 1 bar, and all else is at 0 K. With the Fermi level less than 3.38 eV above the valence-band top its energy is below zero, so it would form until it had pushed the Fermi level back.", "Only the nearest neighbours are listed, so longer bonds may be left out. HSE06 often makes so wide a gap too narrow, by a few tenths of an eV or, in the widest, by over 2 eV, so levels may lie further from one edge or both than is given, and one just inside the true gap may be missed. The edges' error also passes into the formation energies of charged states, and of those with a shallow or localised carrier."], "on_the_method": {"known_error": "Twenty donors' levels were 0.15 eV from measured ones on average, but the seven deeper than 0.1 eV were 0.4 off and the worst 1.4; formation energies were 0.5 eV off for Schottky and Frenkel pairs, nearly all in halides, and a like calculation of neutral oxygen vacancies was 0.8 eV off."}}, "run_times": {"this_property": ["Our DFT code, r²SCAN single point (32 atoms, 32 k-points): 15 s on 4 vCPUs (Intel Xeon 6975P-C).", "Our DFT code, HSE06 single point with band energies (32 atoms, 18 k-points, bands at 1 k-point): 2.2 min on 16 vCPUs (Intel Xeon).", "Our DFT code, r²SCAN single point with band energies (32 atoms, 72 k-points, bands at 4 k-points): 41 s on 4 vCPUs (Intel Xeon Platinum 8488C).", "Our DFT code, r²SCAN DFPT Γ-point phonons, permittivity and Born charges with their ground state (32 atoms, 32 k-points, further k-points of its own for the field's response): 40 s on 16 vCPUs (AMD EPYC).", "pydefect, finite-size charge corrections, 13 runs: 2 s each on 4 vCPUs (AMD EPYC), summing to 26 s.", "Its runs, timed or not, include those on the perfect crystal, and any on an element, but not those behind its hull of competing phases."]}}